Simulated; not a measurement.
{"formula": "HfTi4N6", "space_group": "Cmcm", "property": "Bader charges", "method": {"name": "r²SCAN, with Bader's analysis of the density", "program": "our DFT code", "known_error": "In our tests on over 100 crystals, our DFT code's and VASP's mean charges of an element differed by 0.01 e in the median, and by about 0.3 e at most, in perchlorates, where our DFT code's match a calculation with all the electrons."}, "notes": ["Sites are numbered by element in the order of the structure's list, and are given only where an element's atoms differ by 0.05 e or more.", "A Bader charge is not an oxidation state: in a salt it's usually smaller, and in an alloy it also counts how the atoms share the space.", "Our own script averages the atoms' charges, and gives any maximum of the density on a bond between two like atoms of a non-metal or metalloid to those atoms.", "Electrons between the atoms, as in an electride, count as an atom's unless the density has a maximum there.", "The values leave out spin–orbit coupling."], "structure": {"cell": {"a": 2.962, "b": 9.829, "c": 15.168}, "sites": [["Hf", "4c", 0, 0.1491, 0.25], ["Ti", "8f", 0, 0.103, 0.6335], ["Ti", "8f", 0, 0.3654, 0.5459], ["N", "4a", 0, 0, 0], ["N", "4c", 0, 0.8091, 0.25], ["N", "8f", 0, 0.2691, 0.0852], ["N", "8f", 0, 0.4592, 0.6634]], "relaxed_in": "r²SCAN", "starting_structure": "a calculated one from the Alexandria database"}, "values": {"mean_charges_e": {"Hf": 2.39, "Ti": 1.97, "N": -1.71}, "charges_of_unlike_sites_e": {"N1": -1.77, "N2": -1.62, "N3": -1.74, "N4": -1.69}, "mean_basin_volumes_Å3": {"Hf": 10.2, "Ti": 7.5, "N": 11.7}}, "ground_state": {"method": "r²SCAN", "program": "our DFT code", "energy_above_hull_meV_per_atom": 11, "magnetic_order": "none"}, "run_times": {"this_property": ["Our DFT code, r²SCAN single point with Bader charges (22 atoms, 480 k-points): 18 s on 16 vCPUs (AMD EPYC)."]}}